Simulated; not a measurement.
{"formula": "C16H8F4N2S2", "space_group": "P2_1/c", "property": "point defect", "of": {"defect": "F vacancy", "site": ["F", "4e", 0.1747, 0.0522, 0.1117]}, "method": {"name": "r²SCAN+rVV10 supercell at one k-point, searched from several starting structures in PBEsol, corrected for its size, and set against HSE06's band edges", "program": "VASP 6.6.1, with our DFT code for the band edges and the permittivity, and pydefect 0.10.1 for the correction", "known_error": "Seven anion vacancies' levels were 0.6 eV from measured ones on average; formation energies were 0.5 eV off for Schottky and Frenkel pairs, nearly all in halides, and a like calculation of neutral oxygen vacancies was 0.8 eV off."}, "notes": ["Charges from +3 to −1 were calculated, in a supercell of 128 atoms whose images lie 9.3 Å apart. There, at one mean-value k-point, away from Γ, VASP relaxed eleven defect structures with PBEsol, and then, with r²SCAN+rVV10, the best at each charge that the defect held. A relaxation stops, often at its first step in the second functional, once it is predicted to gain under 4 meV more in the first or 8 meV in the second, and that gain is counted. One that runs out of steps may have up to 50 meV left. The size correction (after Kumagai and Oba) uses a static permittivity of 3.2 to 3.7 by axis. Of two sites it is on the one that is lowest at a charge of +1, by 1.63 eV in PBEsol. Its other charges were started only there, and on another site its levels may differ.", "Only the nearest neighbours are listed, so longer bonds may be left out.", "The remaining notes are on the crystal's structure and ground state.", "In a crystal of molecules, the gap in r²SCAN+rVV10 was typically 35 to 45% narrower than by G₀W₀ in our tests."], "caution": "Some of these results are doubtful; see the notes after them.", "values": {"stable_charges": null, "transition_levels": null, "formation_energy_with_fermi_level_at_valence_band_top_eV": null, "formation_energy_with_fermi_level_in_mid_gap_eV": null}, "structure": {"cell": {"a": 5.6, "b": 7.469, "c": 16.938, "beta": 92.32}, "sites": [["C", "4e", 0.0177, 0.0283, 0.3448], ["C", "4e", 0.0308, 0.0474, 0.7287], ["C", "4e", 0.1619, 0.6306, 0.1224], ["C", "4e", 0.2504, 0.0145, 0.7674], ["C", "4e", 0.3259, 0.6333, 0.5126], ["C", "4e", 0.3352, 0.0234, 0.057], ["C", "4e", 0.4118, 0.5953, 0.2305], ["C", "4e", 0.495, 0.6538, 0.4552], ["H", "4e", 0.1026, 0.6293, 0.7442], ["H", "4e", 0.1883, 0.01, 0.3761], ["H", "4e", 0.2959, 0.0734, 0.8245], ["H", "4e", 0.4173, 0.1289, 0.2407], ["N", "4e", 0.3707, 0.6665, 0.1586], ["S", "4e", 0.1014, 0.7069, 0.0242], ["F", "4e", 0.1747, 0.0522, 0.1117], ["F", "4e", 0.5, 0.6978, 0.9114]], "relaxed_in": "r²SCAN+rVV10", "starting_structure": "a measured one from the Crystallography Open Database"}, "ground_state": {"method": "r²SCAN+rVV10", "program": "our DFT code", "energy_above_hull_meV_per_atom": 362, "magnetic_order": "none"}, "notes_on_the_results": {"notes": ["The band edges are HSE06's, by our DFT code, 3.8 eV apart. Aligned by the mean electrostatic potential, HSE06's valence-band top lies 0.39 eV below r²SCAN+rVV10's, and its conduction-band bottom 0.34 eV above r²SCAN+rVV10's, whose gap is 3.07 eV with the supercell's settings. Unless it is said below, a deep level stays put while those edges move, so its depth changes by that edge's shift.", "The defect's levels aren't settled, since at a charge of +3 the whole cell rearranged.", "The study goes on without counting those runs of the defect, so none of the numbers below is settled. That leaves no calculated state at a charge of +3, though one there may be stable. It may lie far lower, so any formation energy below may be far too high, and any charge beyond those that were calculated is a guess. The perfect crystal itself may gain by the distortion that one of the defect's states sets off. As the Fermi level rises through the gap, the defect's charge goes from +1 to 0, then −1. (+1/0) lies 0.98 eV above the valence-band top and 2.83 eV below the conduction-band bottom. (0/−1) lies 2.26 eV above the valence-band top and 1.55 eV below the conduction-band bottom.", "At a charge of +1, one F atom nearby moves 1.8 Å, and then has 1 C at 1.35 Å, while one other F atom moves 0.9 Å, and one C and one S have formed a bond of 1.81 Å. At a charge of 0, with one unpaired electron and 69% of the atoms' spin on one C, its nearest C (at first 1.33 Å away) moves by under 0.05 Å on average. At a charge of −1, its nearest C (at first 1.33 Å away) moves about 0.25 Å inwards.", "Formation energy, not settled: 1.92 eV with the Fermi level in mid-gap (0.94 eV at the valence-band top and 0.37 eV at the conduction-band bottom), with a chemical potential, counted from the element at 0 K, of −2.61 eV for F, in equilibrium with solid NH₄(HF)₃F from the Materials Project and solid NH₄HF₂ from the Materials Project. By these energies the crystal can't form from F₂, H₂ and N₂ at 1000 K and 1 bar (−1.09 eV for F, −0.71 eV for H and −1.03 eV for N), so, of the growths that its competing phases allow, the one that needs the least of those gases is taken, whether or not it is the best. These energies put the crystal 361 meV per atom above its competing phases of other formulas, so it is taken as level with them, which narrows the chemical potentials' range or fixes them.", "At a charge of −1 the defect can capture a hole from the valence-band top, which frees 2.26 eV. Its luminescence isn't settled, since its levels aren't, so these numbers are only for information. The atoms then move, by 2.6 amu^½ Å in mass-weighted distance, and give 0.45 eV to phonons, so the emission peaks at 1.81 eV. Of that relaxation, 0.05 eV is the correction for the cell's size, mostly for the ions' polarisation beyond it. The motion and its forces are only those within the cell. By the forces that set off that motion, the phonons' mean energy is 104 meV, and so the Huang–Rhys factor is 4.3. That makes the band 0.51 eV wide at half its height in the cold, and 0.52 eV at 300 K. The two states' parabolas cross 1.8 eV up, which is the classical barrier to capture without light. Any error in HSE06's gap passes into these energies.", "At a charge of +3 at least one starting structure didn't settle, or rearranged the whole cell, and is left out.", "The remaining notes are on the crystal's structure and ground state.", "Its volume ends 7% smaller than in the measured structure from which it began. The calculation leaves out thermal and zero-point expansion."]}, "run_times": {"this_property": ["Our DFT code, r²SCAN single point, 2 runs (64 atoms): 9 s (12 k-points) and 23 s (70 k-points) on 16 vCPUs (Intel Xeon).", "Our DFT code, r²SCAN single point with band energies, 4 runs (64 atoms): from 18 s (30 k-points, bands at 4 k-points) to 41 s (12 k-points, bands at 57 k-points) on 16 vCPUs (Intel Xeon), summing to 1.8 min.", "Our DFT code, HSE06 single point with band energies (64 atoms, 8 k-points, bands at 2 k-points): 2.0 min on 32 vCPUs (Intel Xeon).", "Our DFT code, r²SCAN DFPT Γ-point phonons, permittivity and Born charges with their ground state (64 atoms, 12 k-points, further k-points of its own for the field's response): 4.2 min on 16 vCPUs (Intel Xeon).", "pydefect, finite-size charge corrections, 13 runs: 2 to 5 s each on 4 vCPUs, summing to 41 s.", "Its runs, timed or not, include those on the perfect crystal, and any on an element, but not those behind its hull of competing phases."]}}